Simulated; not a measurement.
{"formula": "Ca2PaIr2", "space_group": "C2/c", "property": "optical response and colour of a metal", "method": {"name": "r²SCAN", "program": "dft", "known_error": "In our tests on 21 metals, its reflectance near 633 nm missed the measured one by 4 percentage points in the median, but by 19 to 28 in copper, TiN and AuAl₂, and in an earlier test by 38 in VN."}, "notes": ["The spectrum is that of independent particles, without local fields or spin–orbit coupling. The free electrons' damping isn't calculated, but taken as 0.1 eV. The transitions between bands are smeared by 0.1 eV, and their lifetimes, which would smooth peaks and dips, are left out.", "A reflectance is a flat surface's at normal incidence, and the colour is that of its mirror reflection in daylight. They and ε are means over polarisations. The film is free-standing and has that mean ε, and the sunlight is AM1.5G. The sphere is far smaller than the wavelength, and a value for a range is a mean over photon energy.", "Correlation, which makes the electrons of a narrow f band heavier, is left out, so the real plasma energies are probably lower. r²SCAN misplaces the f levels of Pa, so the transitions from or to them are unreliable.", "The lowest plasmon is taken as the first energy at which ε₁ rises through zero with an ε₂ under 2, or under 5 if that zero is sharp. The strongest peak of energy loss can lie far higher. Over 8 eV ε₁ often grazes zero, so the plasmon can be many eV wide, and another zero could have counted. Its energy hasn't been tested against measurement.", "The remaining notes are on the crystal's structure and ground state.", "Few compounds of Pa have been made, so a missing competing phase is likelier than usual.", "DFT can miss strong correlation in the 5f bands of protactinium, so the real states at the Fermi level may be quite different."], "values": {"unscreened_plasma_energy_of_free_electrons_eV": 1.99, "least_unscreened_plasma_energy_over_polarisations_eV": 1.64, "polarisation_of_plasmon_and_onset": "in the direction in which the crystal conducts best", "lowest_plasmon_eV": 13.32, "interband_onset_eV": null, "reflectance_percent": {"450 nm": 46, "550 nm": 48, "633 nm": 48, "650 nm": 48}, "permittivity_at_633_nm": {"ε1": 5.4, "ε2": 18}, "interband_ε2": {"0.5 eV": 44, "0.75 eV": 29, "1 eV": 25, "1.25 eV": 22, "1.5 eV": 22, "2 eV": 18, "3 eV": 16, "5 eV": 7.9}, "colour_CIELAB": {"L*": 75, "a*": 1, "b*": 1, "C*": 2}, "sunlight_absorbed_by_an_opaque_piece_percent": 50, "daylight_through_a_10_nm_film_percent": 27, "width_of_hyperbolic_range_eV": 0.0, "absorption_of_a_small_sphere_in_water_um2_per_um3": {"400 to 700 nm": 13, "700 to 1350 nm": 5.1}, "mean_interband_ε2_from_800_to_2500_nm": 27}, "structure": {"cell": {"a": 11.053, "b": 6.344, "c": 7.229, "beta": 98.71}, "sites": [["Ca", "8f", 0.1533, 0.1118, 0.1442], ["Pa", "4e", 0, 0.5666, 0.25], ["Ir", "8f", 0.1482, 0.35, 0.513]], "relaxed_in": "r²SCAN", "starting_structure": "a guess, made by putting other elements into another crystal's structure, and relaxing or resizing it with learned potentials"}, "ground_state": {"method": "r²SCAN", "program": "dft", "energy_above_hull_meV_per_atom": 0, "magnetic_order": "none"}, "notes_on_the_results": {"notes": ["The free electrons' plasma energy is 1.99 eV (2.5 at 22° from a, 1.7 along b and 1.6 at 31° from c). The plasmon is given for light polarised in the direction in which the crystal conducts best. That polarisation's ε₁ first rises through zero at 0.46 eV, but with an ε₂ of 70 that is too damped to count as a plasmon. The lowest zero that is sharp, or has little loss, is the plasmon at 13.32 eV.", "For light polarised in the direction in which the crystal conducts best, the ε₂ of the transitions between bands is already over 1 at 0.3 eV, the lowest energy that is looked at, so no onset is given. A clear window, in which it stays under 1 just above the plasmon, is looked for only where the plasmon lies under 5 eV.", "At 633 nm, by axis, ε is 2.2 + 25i at 4° from a, 2.9 + 18i along b and 11 + 11i nearly perpendicular to the ab plane. Depending on the polarisation, the reflectance runs from 39 to 56%, a contrast of 17 points.", "The absorption of a small sphere of it in water has no strong, clear peak between 0.5 and 5 eV, but rises to 66 μm² per μm³ by 5 eV. The sphere's plasmon needs ε₁ near −3.5 and a small ε₂.", "From 2.11 eV to 3.97 eV, ε₁ is negative for one polarisation and positive for another, and that is the widest of several such stretches. But to count as hyperbolic it has to be larger in size than ε₂ in both, and no such range is 0.05 eV wide. Within that stretch it comes nearest at 3.28 eV, where ε is −3.3 + 16i along a and 4.0 + 20i perpendicular to the ab plane."]}, "run_times": {"this_property": ["r²SCAN single point with independent-particle optics (10 atoms, 245 k-points, 202 bands, k·p interpolation between the k-points): 99 s on 16 vCPUs (Intel Xeon)."]}}